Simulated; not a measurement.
{"formula": "AgZnInSe3", "space_group": "Cm", "property": "lattice thermal conductivity", "of": {"temperature_K": 300}, "method": {"name": "the phonons' Boltzmann equation with three-phonon, four-phonon and isotope scattering, and wave-like tunnelling between branches, on forces from r²SCAN+rVV10", "program": "The DFT code, phono3py 4.13 and FourPhonon 1.3, with our own scripts for the force constants", "known_error": "In our test of r²SCAN near 300 K on 7 crystals with such strongly damped phonons, it was typically a factor of 1.4 from the measured value, and mostly too low."}, "notes": ["The crystal is taken as perfectly ordered, and any mixing of its elements on one kind of site, as in a solid solution, would usually lower the conductivity, and greatly if their masses differ widely.", "The conductivity is a mean over directions, for the perfect lattice as it is at 0 K, whether or not that survives to this temperature.", "The force constants were fitted to the forces in 244 randomly displaced supercells, with Born charges found by perturbation theory with r²SCAN.", "The strongest bonds set the cubic forces' share, which says little of a loosely held atom.", "The carriers' medians are weighted by the heat that each mode carries, and that of the free path needn't be the product of the other two. These medians follow whichever modes still carry the heat, so more scattering can raise them.", "Branches are counted from the lowest at each wavevector.", "The phonons' mesh has 2,210 wavevectors, and a listed mode's share of the heat is that of all its equivalent wavevectors together. The modes nearest Γ also stand for the longer waves that the mesh misses, so their shares, and those of the lowest frequencies, depend on the mesh. The four-phonon rates are sampled at random, so the lifetime and share of a mode that is scattered mostly that way can be far off.", "Tunnelling between branches is in the conductivity, and is left out of the shares of the heat and of the medians.", "The grains' walls are taken to scatter every phonon. The values by axis within one grain have the bulk crystal's tunnelling.", "An element's sites are numbered in the order in which the structure lists them.", "Wavevectors q are in the reciprocal axes of the conventional cell.", "The remaining notes are on the crystal's structure and ground state.", "r²SCAN+rVV10 puts Cu's and Ag's filled d levels too high, so such a compound's gap is typically 0.6 to 1.1 eV too narrow, and can close."], "caution": "Some of these results are doubtful; see the notes after them.", "values": {"conductivity_W_per_m_K": 1.4, "conductivity_by_axis_W_per_m_K": {"a": 1.2, "b": 1.8, "c": 1.1}, "isotopically_pure_conductivity_W_per_m_K": 1.4, "conductivity_in_100_nm_grains_W_per_m_K": 1.0, "conductivity_by_axis_within_one_100_nm_grain_W_per_m_K": {"a": 0.83, "b": 1.4, "c": 0.76}, "frequency_below_which_heat_is_carried_in_100_nm_grains_cm-1": {"50%": 44, "90%": 99}, "percent_of_heat_by_the_lowest_three_branches_in_100_nm_grains": 44, "lattice_thermal_diffusivity_mm2_per_s": 0.91, "isochoric_heat_capacity_MJ_per_m3_K": 1.54, "heat_carriers": {"median_free_path_nm": 15, "median_speed_km_per_s": 1.6, "median_lifetime_ps": 9.4, "percent_of_heat_capacity_that_carries_half_the_heat": 0.97}, "frequency_below_which_heat_is_carried_cm-1": {"50%": 32, "90%": 87}, "percent_of_heat_by_frequency_cm-1": {"0 to 20": 34, "20 to 40": 24, "40 to 60": 21, "60 to 80": 9, "80 to 100": 5, "100 to 120": 3, "over 120": 4}, "percent_of_heat_by_branch": {"1": 22, "2": 22, "3": 14, "4": 12, "5": 7, "6": 7, "7 to 18": 16}, "modes_that_carry_the_most_heat": [{"branch": 1, "at": "q = (2/13, 0, −1/13)", "equivalent_wavevectors": 2, "frequency_cm-1": 8, "speed_km_per_s": 1.9, "lifetime_ps": 240, "percent_of_heat": 2.8}, {"branch": 3, "at": "q = (2/13, 0, −1/13)", "equivalent_wavevectors": 2, "frequency_cm-1": 18, "speed_km_per_s": 3.9, "lifetime_ps": 58, "percent_of_heat": 2.8}, {"branch": 3, "at": "q = (1/5, 0, 0)", "equivalent_wavevectors": 2, "frequency_cm-1": 21, "speed_km_per_s": 3.8, "lifetime_ps": 52, "percent_of_heat": 2.7}, {"branch": 1, "at": "q = (3/65, 0, 1/13)", "equivalent_wavevectors": 2, "frequency_cm-1": 9, "speed_km_per_s": 1.8, "lifetime_ps": 210, "percent_of_heat": 2.3}, {"branch": 2, "at": "q = (0, 1/17, 0)", "equivalent_wavevectors": 2, "frequency_cm-1": 10, "speed_km_per_s": 2.1, "lifetime_ps": 140, "percent_of_heat": 2.2}, {"branch": 1, "at": "q = (0, 1/17, 0)", "equivalent_wavevectors": 2, "frequency_cm-1": 6, "speed_km_per_s": 1.3, "lifetime_ps": 350, "percent_of_heat": 2.1}, {"branch": 2, "at": "q = (3/65, 1/17, 1/13)", "equivalent_wavevectors": 4, "frequency_cm-1": 15, "speed_km_per_s": 2.1, "lifetime_ps": 56, "percent_of_heat": 1.6}, {"branch": 2, "at": "q = (1/5, 1/17, 0)", "equivalent_wavevectors": 4, "frequency_cm-1": 14, "speed_km_per_s": 1.8, "lifetime_ps": 73, "percent_of_heat": 1.4}], "heat_capacity_weighted_anharmonic_linewidth_percent_of_frequency": 4.6, "cubic_forces_at_classical_thermal_displacements_percent_of_harmonic": 23, "four_phonon_percent_of_heat_carrying_phonons_scattering": 38, "tunnelling_percent_of_conductivity": 8}, "structure": {"cell": {"a": 13.861, "b": 4.132, "c": 5.985, "beta": 115.6}, "sites": [["Ag", "2a", 0, 0, 0], ["Zn", "2a", 0.3405, 0, 0.3465], ["In", "2a", 0.6696, 0, 0.6629], ["Se", "2a", 0.1792, 0, 0.9424], ["Se", "2a", 0.496, 0, 0.2661], ["Se", "2a", 0.8344, 0, 0.5642]], "relaxed_in": "r²SCAN+rVV10", "starting_structure": "a calculated one, made by putting other elements into a structure from the Materials Project or the Crystallography Open Database and relaxing it with the learned potential PET-OMat"}, "ground_state": {"method": "r²SCAN+rVV10", "program": "dft", "energy_above_hull_meV_per_atom": 18, "magnetic_order": "none"}, "notes_on_the_results": {"notes": ["The conductivity would be 84% higher without four-phonon scattering, and 1% lower in the relaxation-time approximation. The rise without four-phonon scattering is more than those collisions' share suggests, partly since it rests on modes with little other scattering, which are sampled coarsely.", "Our own correction for the longest sound waves, which phono3py's mesh samples poorly, gives 11% of the conductivity.", "Tunnelling isn't calculated again for the mean values without four-phonon scattering, with one isotope of each element and in grains, but is held at 0.11 W/(m K).", "By the fitted force constants, the lowest optical mode at Γ is 28 cm⁻¹, moving the atoms mostly along b, with 48% of its kinetic energy on Ag, 32% on Se (17% on Se2) and 13% on In; and the lowest mode of the waves that double the cell, at q = (1, 0, 1/2), is 22 cm⁻¹, moving the atoms mostly along b, with 65% of its kinetic energy on Ag and 33% on Se (31% on Se2). Under 40 cm⁻¹ the fit can be off by tens of cm⁻¹, and can hide a weak instability.", "At 300 K its phonons are strongly damped. Heat then also shifts their frequencies, which is left out, and can change the value by a third or more.", "A separate calculation of its harmonic spectrum, by frozen waves, found no imaginary mode at its own wavevectors."]}, "run_times": {"this_property": ["Drawing of randomly displaced supercells: 1 s on 4 vCPUs (Intel Xeon).", "r²SCAN+rVV10 single point, 248 runs: from 10 s (18 atoms, 36 k-points) to 43 s (30 atoms, 36 k-points) on 16 vCPUs (AMD EPYC), summing to 88 min.", "r²SCAN DFPT permittivity and Born charges with their ground state (6 atoms, 243 k-points, further k-points of its own for the field's response): 76 s on 16 vCPUs (AMD EPYC).", "phono3py and FourPhonon, phonon Boltzmann transport with three-phonon scattering and randomly sampled four-phonon processes, after a fit of force constants to given forces (6 atoms, 2,210 three-phonon q-points): 6.5 min on 16 vCPUs (AMD EPYC).", "Together these used 26 vCPU-hours."]}}